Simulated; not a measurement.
{"property": "binding energies and charge levels of a defect pair", "host": "silicon", "formula": "Si", "space_group": "Fd-3m", "defect": "Ge on a site of Si next to a vacancy of Si", "symbol": "Ge_Si–v_Si", "method": "The defects' values and the gaps are calculated by DFT, and not measured. The main ones are the hybrid HSE06's, with r²SCAN's beside them where those were obtained. The program is the DFT code, a plane-wave PAW code, at 420 eV, with one mean-value k-point in each supercell. In every functional the cell is held at r²SCAN's lattice, and the host's sites and the distances between them are r²SCAN's. At each charge r²SCAN relaxed many starts in the small cell (sites, bonds made or broken, spins and random moves), and the best of those in the main cell. HSE06 then relaxed the best few at the charges that might be stable, with further starts where a carrier might settle on one atom. In the main cell the lowest states' energies add r²SCAN's change from that k-point to a 2×2×2 mesh. Charged cells have Kumagai and Oba's correction (Phys. Rev. B 89, 195205), by our own code, with the static permittivity. Band edges are the perfect crystal's in the same functional, a hybrid's from a coarse mesh plus r²SCAN's change to a fine one, and they aren't shifted to the measured gap. As a check of the size, r²SCAN's lowest structures were relaxed again in the large cell. There is no spin–orbit coupling, dispersion term or vibrational energy. Each run's spin is collinear and fixed. Open shells with no net spin were tried only on dangling bonds in a covalent crystal, or where some moments had turned over by themselves. Holes on separate anions were mostly tried only with parallel spins, so their net spin is undecided.", "known_error": "Against 60 measured levels of pairs, most of them in Si and none a deep one in an oxide, this method's HSE06 missed by 0.09 eV on average and by at most 0.42, so close levels or spins may be in the wrong order, and 14 of the 60 came out metastable or at or beyond a band's edge. Against 18 measured binding energies HSE06 missed by 0.21 eV on average and by at most 0.74, nearly always binding too strongly. Other functionals' values weren't checked against measurements. Levels in wide-gap oxides and nitrides are probably less sure, since they move with the share of exact exchange. The large cell moved about 95% of r²SCAN's levels and bindings by 0.09 eV or less, though it tends to move a layered host's further. Searching 61 defects again, with three times the random moves, found a lower state in HSE06 for 5 of them, by 0.2 to 0.5 eV, and at 7 of 183 stable charges.", "definitions": "The two parts are nearest neighbours of their kinds of site, and an interstitial lies beside its partner or on an atom beside it. A binding energy is the separate parts' energy less the pair's, so it's positive where they attract. At a fixed charge the parts share it in the cheapest way that their counted states allow, which may leave a hole (h⁺) or an electron (e⁻) to the crystal. At a given Fermi level each has its own stable charge, and electrons come and go at that level. A neutral defect is the lowest of its neutral state and its charged ones with their carriers given to the crystal, at the band's edge or self-trapped. Each charge has the lowest sites, shape and spin that were found for it, so a level may join states on unlike sites. Levels are thermodynamic. Stable charges, structures and unlabelled values are HSE06's. A level at or just beyond an edge is of a localised state, and may lie inside the real gap, above all where HSE06's is too narrow. Another functional's values are for the same charges, from its own valence band, and may lie outside its own gap. They're left out where no such state was obtained in it, or its lowest isn't counted. A state isn't counted if a carrier has over 30% of its weight spread on the far half of the atoms, so shallow, hydrogen-like levels are missing, and such a donor or acceptor shows as charged across the gap. Nor is one in which the host breaks down at an extreme charge, by joining its anions with more holes than the parts bring or by further atoms leaving their sites, though most that have a milder charge's shape do count, as do most pairs with v_O at +2. Such states weren't searched in full. A state's energy is its cell's less the perfect cell's, with its electrons exchanged at the valence band's top and no reservoir for its atoms. Its nearest atoms are in Å from its middle. An atom's moment is the spin in its share of the cell, which can be a neighbour's dangling bond's. A small v is a vacancy.", "notes_with_values_in_HSE06_unless_they_name_another_method": ["Some of these results are doubtful; see the notes after them."], "band_gap_eV": {"HSE06": 1.14, "r2SCAN": 0.77}, "binding_energies": {"at_fixed_charge": [{"reaction": "Ge_Si(0) + v_Si(+2) → Ge_Si–v_Si(+2)", "binding_eV": {"HSE06": 0.25, "r2SCAN": 0.23, "r2SCAN_in_the_large_cell": 0.23}}, {"reaction": "Ge_Si(0) + v_Si(+1) → Ge_Si–v_Si(+1)", "binding_eV": {"HSE06": 0.25, "r2SCAN": 0.22, "r2SCAN_in_the_large_cell": 0.23}}, {"reaction": "Ge_Si(0) + v_Si(0) → Ge_Si–v_Si(0)", "binding_eV": {"HSE06": 0.22, "r2SCAN": 0.21, "r2SCAN_in_the_large_cell": 0.21}}, {"reaction": "Ge_Si(0) + v_Si(-1) → Ge_Si–v_Si(-1)", "binding_eV": {"HSE06": 0.23, "r2SCAN": 0.21, "r2SCAN_in_the_large_cell": 0.21}}, {"reaction": "Ge_Si(0) + v_Si(-2) → Ge_Si–v_Si(-2)", "binding_eV": {"HSE06": 0.18, "r2SCAN": 0.18, "r2SCAN_in_the_large_cell": 0.18}}], "by_fermi_level_in_HSE06": [{"fermi_level": "the valence band's top", "reaction": "Ge_Si(0) + v_Si(+2) → Ge_Si–v_Si(+2)", "binding_eV": {"HSE06": 0.25}}, {"fermi_level": "mid-gap", "reaction": "Ge_Si(0) + v_Si(0) → Ge_Si–v_Si(0)", "binding_eV": {"HSE06": 0.22}}, {"fermi_level": "the conduction band's bottom", "reaction": "Ge_Si(0) + v_Si(-2) → Ge_Si–v_Si(-2)", "binding_eV": {"HSE06": 0.18}}], "between_neutral_defects_in_HSE06": {"binding_eV": {"HSE06": 0.22}, "with_their_carriers_in_the_crystal": []}}, "stable_charges_in_HSE06": [2, 1, 0, -1, -2], "charge_transition_levels": [{"transition": "(+2/+1)", "above_valence_band_eV": {"HSE06": 0.1, "r2SCAN": -0.11, "r2SCAN_in_the_large_cell": -0.12}, "below_conduction_band_in_HSE06_eV": 1.05}, {"transition": "(+1/0)", "above_valence_band_eV": {"HSE06": 0.18, "r2SCAN": 0.07, "r2SCAN_in_the_large_cell": 0.1}, "below_conduction_band_in_HSE06_eV": 0.97}, {"transition": "(0/-1)", "above_valence_band_eV": {"HSE06": 0.7, "r2SCAN": 0.46, "r2SCAN_in_the_large_cell": 0.48}, "below_conduction_band_in_HSE06_eV": 0.45}, {"transition": "(-1/-2)", "above_valence_band_eV": {"HSE06": 1.04, "r2SCAN": 0.83, "r2SCAN_in_the_large_cell": 0.78}, "below_conduction_band_in_HSE06_eV": 0.11}], "parts_alone": {"Ge_Si": {"stable_charges_in_HSE06": [0], "charge_transition_levels": []}, "v_Si": {"stable_charges_in_HSE06": [2, 1, 0, -1, -2], "charge_transition_levels": [{"transition": "(+2/+1)", "above_valence_band_eV": {"HSE06": 0.09, "r2SCAN": -0.12, "r2SCAN_in_the_large_cell": -0.12}, "below_conduction_band_in_HSE06_eV": 1.05}, {"transition": "(+1/0)", "above_valence_band_eV": {"HSE06": 0.15, "r2SCAN": 0.06, "r2SCAN_in_the_large_cell": 0.08}, "below_conduction_band_in_HSE06_eV": 1.0}, {"transition": "(0/-1)", "above_valence_band_eV": {"HSE06": 0.71, "r2SCAN": 0.46, "r2SCAN_in_the_large_cell": 0.48}, "below_conduction_band_in_HSE06_eV": 0.43}, {"transition": "(-1/-2)", "above_valence_band_eV": {"HSE06": 0.99, "r2SCAN": 0.79, "r2SCAN_in_the_large_cell": 0.75}, "below_conduction_band_in_HSE06_eV": 0.16}]}}, "states": [{"method": "HSE06, with r²SCAN's change to the finer mesh in its energy", "charge": 2, "stable_for_fermi_levels_eV": [0.0, 0.1], "net_spin_μB": 0, "structure": "One Ge lies on a 4-fold site of Si, with 3 Si at 2.40 to 2.41 Å. A 4-fold site of Si is empty, 2.31 Å from the Ge.", "energy_eV": {"HSE06": -3019.448}, "of_which_Kumagai_Oba_correction_eV": 0.283, "nearest_atoms": ["Ge 0.67 0.67 0.66", "Si 0.73 -2.05 -2.05", "Si 2.06 2.06 -0.72", "Si -2.05 0.73 -2.05", "Si 2.05 -0.72 2.05", "Si -0.73 2.05 2.05", "Si -2.11 -2.11 0.79"]}, {"method": "HSE06, with r²SCAN's change to the finer mesh in its energy", "charge": 1, "stable_for_fermi_levels_eV": [0.1, 0.18], "net_spin_μB": 1, "structure": "One Ge lies on a 4-fold site of Si, with 3 Si at 2.40 to 2.44 Å. A 4-fold site of Si is empty, 2.18 Å from the Ge. Its largest moments, in μB, are 0.55 on Si.", "energy_eV": {"HSE06": -3019.351}, "of_which_Kumagai_Oba_correction_eV": 0.046, "nearest_atoms": ["Ge 0.64 0.64 0.60", "Si 0.72 -1.92 -1.94", "Si -1.92 0.72 -1.94", "Si -2.02 -2.02 0.78", "Si 2.09 2.09 -0.66", "Si 2.04 -0.69 2.08", "Si -0.69 2.04 2.08"]}, {"method": "HSE06, with r²SCAN's change to the finer mesh in its energy", "charge": 0, "stable_for_fermi_levels_eV": [0.18, 0.7], "net_spin_μB": 0, "structure": "One Ge lies 0.43 Å from a 4-fold site of Si, with 4 Si at 2.40 to 3.06 Å. A 4-fold site of Si is empty, 2.06 Å from the Ge.", "energy_eV": {"HSE06": -3019.173}, "of_which_Kumagai_Oba_correction_eV": 0, "nearest_atoms": ["Ge -0.71 -0.53 -0.52", "Si 2.13 -0.50 1.56", "Si 2.14 1.58 -0.52", "Si -0.73 1.63 1.64", "Si -2.08 -2.18 0.56", "Si -2.07 0.57 -2.17", "Si 0.69 -2.03 -2.04"], "next_state_found": {"method": "HSE06, with r²SCAN's change to the finer mesh in its energy", "higher_by_eV": {"HSE06": 0.05}, "net_spin_μB": 2, "structure": "One Ge lies 0.43 Å from a 4-fold site of Si, with 4 Si at 2.43 to 3.06 Å. A 4-fold site of Si is empty, 1.99 Å from the Ge. Its largest moments, in μB, are 0.55 on Si and 0.53 on Si."}}, {"method": "HSE06, with r²SCAN's change to the finer mesh in its energy", "charge": -1, "stable_for_fermi_levels_eV": [0.7, 1.04], "net_spin_μB": 3, "structure": "One Ge lies 0.35 Å from a 4-fold site of Si, with 3 Si at 2.44 Å. A 4-fold site of Si is empty, 2.00 Å from the Ge. Its largest moments, in μB, are 0.46 on Si, 0.46 on Si, 0.46 on Si and 0.30 on Ge.", "energy_eV": {"HSE06": -3018.474}, "of_which_Kumagai_Oba_correction_eV": 0.139, "nearest_atoms": ["Ge 0.58 0.58 -0.58", "Si -1.85 0.72 1.85", "Si 0.72 -1.85 1.85", "Si -1.85 -1.85 -0.73", "Si 2.10 2.10 0.58", "Si -0.58 2.10 -2.10", "Si 2.10 -0.58 -2.10"], "next_state_found": {"method": "HSE06, with r²SCAN's change to the finer mesh in its energy", "higher_by_eV": {"HSE06": 0.05}, "net_spin_μB": 1, "structure": "One Ge lies 0.37 Å from a 4-fold site of Si, with 3 Si at 2.42 to 2.46 Å. A 4-fold site of Si is empty, 2.00 Å from the Ge. Its largest moments, in μB, are 0.46 on Si."}}, {"method": "HSE06, with r²SCAN's change to the finer mesh in its energy", "charge": -2, "stable_for_fermi_levels_eV": [1.04, 1.14], "net_spin_μB": 0, "structure": "One Si lies between the sites, with 5 Si at 2.56 to 2.68 Å and 1 Ge at 2.77 Å. One Ge lies 0.34 Å from a 4-fold site of Si, with 4 Si at 2.41 to 2.77 Å. A 4-fold site of Si is empty, 1.07 Å from the Si and 3.51 Å from the Ge. A 4-fold site of Si is empty, 1.30 Å from the Si and 2.07 Å from the Ge. The two empty sites are 2.36 Å apart. Those two atoms are 2.77 Å apart.", "energy_eV": {"HSE06": -3017.436}, "of_which_Kumagai_Oba_correction_eV": 0.473, "nearest_atoms": ["Si -0.53 -0.16 0.53", "Ge 1.38 0.48 -1.38", "Si 1.37 -1.95 1.15", "Si -1.15 -1.95 -1.37", "Si -2.25 1.64 -0.28", "Si 0.28 1.64 2.25", "Si -2.27 -0.87 2.27", "Si 2.98 1.90 -0.27", "Si 0.27 1.90 -2.98", "Si 2.88 -0.78 -2.88"], "next_state_found": {"method": "HSE06, with r²SCAN's change to the finer mesh in its energy", "higher_by_eV": {"HSE06": 0.13}, "net_spin_μB": 0, "structure": "One Ge lies 0.36 Å from a 4-fold site of Si, with 3 Si at 2.43 to 2.44 Å. A 4-fold site of Si is empty, 2.00 Å from the Ge."}}, {"method": "HSE06, with r²SCAN's change to the finer mesh in its energy", "charge": -3, "stable_for_fermi_levels_eV": null, "net_spin_μB": 1, "structure": "One Ge lies 0.46 Å from a 4-fold site of Si, with 3 Si at 2.46 to 2.47 Å. A 4-fold site of Si is empty, 1.89 Å from the Ge. Its largest moments, in μB, are 0.23 on Si and 0.22 on Si.", "energy_eV": {"HSE06": -3015.86}, "of_which_Kumagai_Oba_correction_eV": 0.989}], "search": {"charges_tried": [-4, -3, -2, -1, 0, 1, 2, 3, 4], "r2SCAN_relaxations_in_the_small_cell": 398, "r2SCAN_relaxations_in_the_main_cell": 102, "HSE06_relaxations": 23}, "host_crystal": {"lattice": "relaxed in r²SCAN", "primitive_cell_Å": ["0.0000 2.7221 -2.7221", "-2.7221 -2.7221 0.0000", "0.0000 2.7221 2.7221"], "atoms_Å": ["Si -2.0415 0.6805 -2.0416", "Si -0.6805 2.0416 2.0416"], "static_permittivity_in_r2SCAN_xx_yy_zz": [11.7, 11.7, 11.7], "supercells": {"small": {"atoms": 64, "nearest_image_Å": 10.9}, "main": {"atoms": 216, "nearest_image_Å": 16.3, "matrix": [[-3, -6, -3], [-3, 0, 3], [-3, 0, -3]], "k_point": [0.23, -0.23, -0.25]}, "large": {"atoms": 512, "nearest_image_Å": 21.8}}}, "notes_on_the_results": {"notes_with_values_in_HSE06_unless_they_name_another_method": ["Ge_Si–v_Si(0) has another spin within 0.1 eV, so its spin is undecided.", "Ge_Si–v_Si(-1) has another spin within 0.1 eV, so its spin is undecided.", "Ge_Si–v_Si(-2) has more of the host's atoms off their sites than at 0, so its further carriers may be held by the rearranged host as much as by the defect.", "v_Si(0) has another spin within 0.1 eV, so its spin is undecided.", "v_Si(-1) has another spin within 0.1 eV, so its spin is undecided.", "v_Si(-2) has more of the host's atoms off their sites than at 0, so its further carriers may be held by the rearranged host as much as by the defect."]}, "run_times": ["search of many r²SCAN relaxations, four at a time, in the small cell, 13 runs (63 to 64 atoms): 307 to 1,025 s each on 16 vCPUs (AMD EPYC).", "r²SCAN relaxation, in the main cell, 106 runs: 70 to 746 s each on 8 vCPUs (AMD EPYC).", "HSE06 band edges, in the primitive cell (2 atoms): 7 s on 32 vCPUs (AMD EPYC).", "r²SCAN band edges, in the primitive cell, 2 runs (2 atoms): 6 to 14 s each on 32 vCPUs (AMD EPYC).", "HSE06 relaxation, in the main cell, 24 runs: 7 to 29 s each on one H100.", "r²SCAN single point, in the main cell on 2×2×2 k-points, 34 runs: 87 to 350 s each on 16 vCPUs (AMD EPYC).", "r²SCAN single point, in the main cell, 13 runs: 53 to 257 s each on 8 vCPUs (AMD EPYC).", "r²SCAN relaxation, in the large cell: 113 s on 32 vCPUs (AMD EPYC).", "r²SCAN relaxation, in the large cell, 5 runs: 9 to 16 s each on one H100."]}